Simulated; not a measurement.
{"formula": "CsAg2SnCl8", "space_group": "P-1", "property": "effective masses", "method": {"name": "r²SCAN+rVV10 without spin–orbit coupling or phonons, as the bare bands' conductivity masses, averaged over each edge's carriers at 300 K", "program": "The DFT code and BoltzTraP2 26.3.1", "known_error": "We have no test on magnets, whose masses depend strongly on the functional."}, "notes": ["A carrier's mass is the harmonic mean over directions.", "The distance to the next band is the least at one k-point, among the states within 0.1 eV of the edge.", "Spin–orbit coupling on its heavy atoms can change the masses markedly.", "The moments are held in their order, which a real crystal may have lost at 300 K. Another order, even of nearly the same energy, can halve or double a heavy mass.", "Values are capped at 50 mₑ. A heavier mass is only rough, and the interpolation's noise can make it far too light.", "The remaining notes are on the crystal's structure and ground state.", "r²SCAN+rVV10 can choose the wrong magnetic order, or give one to a crystal that really has none."], "caution": "Some of these results are doubtful; see the notes after them.", "structure": {"cell": {"a": 6.46, "b": 6.614, "c": 7.974, "alpha": 82.83, "beta": 84.72, "gamma": 86.81}, "sites": [["Cs", "1a", 0, 0, 0], ["Ag", "2i", 0.4632, 0.5151, 0.2098], ["Sn", "1g", 0, 0.5, 0.5], ["Cl", "2i", 0.0797, 0.547, 0.7866], ["Cl", "2i", 0.1947, 0.796, 0.3815], ["Cl", "2i", 0.3238, 0.2871, 0.4717], ["Cl", "2i", 0.4836, 0.2206, 0.0314]], "relaxed_in": "r²SCAN+rVV10", "starting_structure": "a calculated one from the Alexandria database"}, "values": {"electron_mass_mₑ": 0.97, "electron_masses_by_direction_mₑ": {"along b": 0.37, "at 3° from [10−1]": 2.4, "at 14° from [101]": "over 50"}, "electron_density_of_states_mass_mₑ": 2.8, "effective_density_of_conduction_states_at_300_K_per_cm3": 1.2e+20, "distance_to_the_next_conduction_band_of_its_spin_eV": 2.13, "hole_mass_mₑ": 1.4, "hole_masses_by_direction_mₑ": {"at 7° from b": 0.5, "at 11° from [10−1]": 6.8, "at 17° from [101]": "over 50"}, "hole_density_of_states_mass_mₑ": 5.1, "effective_density_of_valence_states_at_300_K_per_cm3": 2.9e+20, "distance_to_the_next_valence_band_of_its_spin_eV": 0.1}, "ground_state": {"method": "r²SCAN+rVV10", "program": "dft", "energy_above_hull_meV_per_atom": 51, "magnetic_order": "antiferromagnetic"}, "notes_on_the_results": {"notes": ["Electrons: 0.37 mₑ along b, 2.43 at 3° from [10−1] and 190 at 14° from [101], with a harmonic mean of 0.97. Their density-of-states mass, with all bands and valleys, is 2.78 mₑ. At the edge's own wavevector, the next band of its spin lies 2.48 eV higher. Among the states within 0.1 eV of the edge, that vertical distance falls to about 2.13 eV.", "Holes: 0.50 mₑ at 7° from b, 6.77 at 11° from [10−1] and 70 at 17° from [101], with a harmonic mean of 1.40. Their density-of-states mass, with all bands and valleys, is 5.10 mₑ. At the edge's own wavevector, the next band of its spin lies 0.32 eV lower. Among the states within 0.1 eV of the edge, that vertical distance falls to about 0.10 eV.", "HSE06 puts a band edge in another valley, so the masses may differ from these.", "The gap of these bands, 0.17 eV, is well under HSE06's, 0.74, so their edges may be other states than the real ones, or have other shapes.", "The magnetic cell is twice as large as the crystal's primitive cell. That folds the bands, so the next band can be the same one, brought from another wavevector.", "The remaining notes are on the crystal's structure and ground state.", "The crystal's relaxation moved far from the starting structure.", "In r²SCAN+rVV10, a gap as narrow as this crystal's is often half the real one, or less."]}, "run_times": {"this_property": ["r²SCAN+rVV10 single point with band energies, 6 runs (24 atoms, 144 k-points, spin-polarised): from 37 s (bands at 51 k-points) to 5.4 min (bands at 268 k-points) on 16 vCPUs, summing to 20 min.", "BoltzTraP2, band interpolation and Boltzmann transport (24 atoms, 8 bands, 635 irreducible k-points): 25 s on 4 vCPUs (Intel Xeon).", "Together these used 5.4 vCPU-hours."]}}